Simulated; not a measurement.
{"formula": "LiF", "space_group": "Fm-3m", "property": "the elastic constants, and the bulk, shear and Young's moduli", "method": {"name": "small strains, starting from the crystal as relaxed in BLYP", "program": "our DFT code", "run_in": "BLYP", "as_run": ["Our DFT code strained the relaxed crystal, in BLYP."], "in_general": "The cell is strained slightly along each independent direction, its atoms are relaxed, and the elastic constants are read from the stresses, in the ground state's own method and magnetic order. The moduli are Hill's means for a dense polycrystal at 0 K. They say how a perfect crystal gives at first, and nothing of when it yields or breaks. Our DFT code, VASP or ABINIT gives the forces and stresses, and our own scripts fit the constants to them. Outside our DFT code they also relax the atoms, and they correct VASP's stress for its cutoff."}, "notes": ["Our DFT code strained the relaxed crystal, in BLYP."], "structure": {"cell": {"a": 4.083}, "sites": [["Li", "4a", 0, 0, 0], ["F", "4b", 0.5, 0.5, 0.5]], "relaxed_in": "BLYP", "starting_structure": "a measured one from the Crystallography Open Database"}, "values": {"bulk_modulus_in_GPa": 66, "shear_modulus_in_GPa": 44, "Young's_modulus_in_GPa": 107}, "notes_on_the_results": {"notes": ["Elastic constants in GPa (atoms relaxed under strains of about 1%): C₁₁ = 102, C₁₂ = 48.7, C₄₄ = 60.7.", "A polycrystal, by Hill's mean: bulk modulus 66.3 GPa, shear modulus 43.5 GPa, Young's modulus 107 GPa, Poisson's ratio 0.23."]}, "run_times": {"this_calculation": ["Our DFT code, BLYP relaxation in a fixed cell for the elastic constants, 2 runs (2 atoms, 10×10×10 k-mesh, 1 step): 1 s each on 4 vCPUs (Intel Xeon)."]}}